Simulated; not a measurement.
{"formula": "CaAgZnAl", "space_group": "F-43m", "property": "Bader charges", "method": {"name": "r²SCAN, with Bader's analysis of the density", "program": "our DFT code", "known_error": "In our tests on over 100 crystals, our DFT code's and VASP's mean charges of an element differed by 0.01 e in the median, and by about 0.3 e at most, in perchlorates, where our DFT code's match a calculation with all the electrons."}, "notes": ["A Bader charge is not an oxidation state: in a salt it's usually smaller, and in an alloy it also counts how the atoms share the space.", "Our own script averages the atoms' charges, and gives any maximum of the density on a bond between two like atoms of a non-metal or metalloid to those atoms.", "Electrons between the atoms, as in an electride, count as an atom's unless the density has a maximum there."], "structure": {"cell": {"a": 6.742}, "sites": [["Ca", "4a", 0, 0, 0], ["Ag", "4c", 0.25, 0.25, 0.25], ["Zn", "4d", 0.75, 0.75, 0.75], ["Al", "4b", 0.5, 0.5, 0.5]], "relaxed_in": "r²SCAN", "starting_structure": "a calculated one from the Alexandria database"}, "values": {"mean_charges_e": {"Ca": 1.3, "Ag": -0.92, "Zn": -0.59, "Al": 0.22}, "mean_basin_volumes_Å3": {"Ca": 12.7, "Ag": 24.4, "Zn": 21.0, "Al": 18.5}}, "ground_state": {"method": "r²SCAN", "program": "our DFT code", "energy_above_hull_meV_per_atom": 111, "magnetic_order": "none"}, "run_times": {"this_property": ["Our DFT code, r²SCAN single point with Bader charges (4 atoms, 14×14×14 k-mesh): 19 s on 4 vCPUs (Intel Xeon)."]}}